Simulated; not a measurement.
{"formula": "Tl2ZnSe4", "space_group": "I-4", "property": "band gap", "method": {"name": "HSE06, without phonons or spin–orbit coupling, but for the values that name the coupling", "program": "dft", "known_error": "In our tests on 150 semiconductors to which it gave 1 to 4 eV, HSE06 missed the measured gap by 0.3 eV on average, and was up to about 1 eV too narrow in ionic ones."}, "notes": ["The change that spin–orbit coupling makes to the gap is from HSE06 made self-consistent with it.", "In our tests on 16 gaps under 4 eV, HSE06 with the coupling was 0.2 eV narrower than measured on average, and it can be 1 eV narrower in an ionic crystal."], "values": {"band_gap_eV": 1.0, "gap_type": "direct", "valence_top_at": "Γ", "conduction_bottom_at": "Γ", "least_direct_gap_eV": 1.0, "band_gap_with_spin_orbit_eV": 0.86, "least_direct_gap_with_spin_orbit_eV": 0.86}, "structure": {"cell": {"a": 5.738, "c": 11.72}, "sites": [["Tl", "2a", 0, 0, 0], ["Tl", "2c", 0, 0.5, 0.25], ["Zn", "2b", 0, 0, 0.5], ["Se", "8g", 0.2015, 0.2657, 0.6318]], "relaxed_in": "r²SCAN+rVV10", "starting_structure": "a calculated one from the Alexandria database"}, "ground_state": {"method": "r²SCAN+rVV10", "program": "dft", "energy_above_hull_meV_per_atom": 45, "band_gap_eV": 0.55, "band_gap_with_spin_orbit_eV": 0.44, "magnetic_order": "none"}, "notes_on_the_results": {"notes": ["The coupling changes the ground state's gap by at most a third, and on average narrows its direct gaps by under a third of the least one, so the bands are taken not to be inverted by it."]}, "run_times": {"this_property": ["HSE06 single point (7 atoms, 75 k-points): 19 s on 16 vCPUs (Intel Xeon).", "HSE06+SOC single point (7 atoms, 75 k-points): 57 s on 16 vCPUs (AMD EPYC).", "Together these used 20 vCPU-minutes."]}}